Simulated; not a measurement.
{"formula": "MnS", "space_group": "Fm-3m", "property": "a magnetic insulator's quasiparticle gap, and each spin's band edges", "method": {"name": "spin-polarised G₀W₀, starting from the crystal as relaxed in r²SCAN", "program": "VASP 6.6.1", "settings": {"start": "HSE06"}, "as_run": ["G₀W₀ from HSE06, by VASP, on its structure and magnetic order from r²SCAN, with the screening's full dependence on frequency and without spin–orbit coupling or phonons.", "The shifts are those of like states in self-consistent r²SCAN+U, at the edges' k-points and others near them in energy. That run has a U of 4 eV, starts from the collinear filling of the d orbitals, and tries no other."], "by_quantity": ["band gap, least direct gap: G₀W₀ from HSE06", "band gap: G₀W₀ from HSE06 with spin–orbit coupling"], "spin_orbit_shift_from": {"band gap": "r²SCAN+U"}, "in_general": "One step of many-body perturbation theory corrects each spin's band edges, in the ground state's magnetic order. Multiplets and phonons are left out, as is spin–orbit coupling unless named. Against 15 magnets' measured, mostly optical gaps, G₀W₀ from r²SCAN missed by 0.35 eV on average. From HSE06 it was near for Mn²⁺, and otherwise 0.8–1.8 eV too wide. In one more, nearly gapless in r²SCAN, both were far too narrow. VASP calculates every self-energy. Our own scripts extrapolate its results in mesh and basis, carry the basis's effect from state to state by a fit, interpolate between k-points, and add spin–orbit shifts from r²SCAN+U, or else PBEsol+U.", "caveats": ["In tests on several magnets, a second GW code with other pseudopotentials gave gaps up to 0.6 eV wider or narrower, which the stated numerical error doesn't cover."]}, "caution": "Some of these results are doubtful; see the notes after them.", "structure": {"cell": {"a": 5.169}, "sites": [["Mn", "4a", 0, 0, 0], ["S", "4b", 0.5, 0.5, 0.5]], "relaxed_in": "r²SCAN", "starting_structure": "a measured one from the Crystallography Open Database"}, "values": {"band_gap_by_G₀W₀_from_HSE06_in_eV": 3.48, "least_direct_gap_within_one_spin_by_G₀W₀_from_HSE06_in_eV": 3.91, "splitting_of_the_conduction_edge_between_the_spins_by_G₀W₀_from_HSE06_in_eV": 0, "splitting_of_the_valence_edge_between_the_spins_by_G₀W₀_from_HSE06_in_eV": 0, "edges_in_opposite_spins_by_G₀W₀_from_HSE06": false, "band_gap_of_the_HSE06_run_from_which_G₀W₀_starts_in_eV": 2.88, "margin_from_the_conduction_edge_up_to_the_lowest_empty_d_level_by_G₀W₀_from_HSE06_in_eV": 0, "band_gap_by_G₀W₀_from_HSE06_with_spin–orbit_coupling_in_eV": 3.47, "splitting_of_the_conduction_edge_between_the_spins_by_G₀W₀_from_HSE06_with_spin–orbit_coupling_in_eV": 0, "margin_from_the_conduction_edge_up_to_the_lowest_empty_d_level_by_G₀W₀_from_HSE06_with_spin–orbit_coupling_in_eV": 0}, "notes_on_the_results": {"notes": ["G₀W₀ from HSE06, by VASP, on its structure and magnetic order from r²SCAN, with the screening's full dependence on frequency and without spin–orbit coupling or phonons.", "Band gap by G₀W₀: 3.48 eV, indirect. The least direct gap is 3.91 eV. That is in the zone of the magnetic cell, which is twice as large as the crystal's primitive cell and folds its bands.", "By their charge within the atoms' spheres, the states at the top are 47% S p and 22% Mn d, and those at the bottom 51% Mn d. In these runs HSE06's own gap is 2.88 eV. The electrons' permittivity ε∞, in the RPA on HSE06's orbitals, is 6.8 on the finest mesh, and 5.7 on the one before. The quasiparticles' weights Z are 0.78 at the top and 0.77 at the bottom.", "Convergence: meshes of 16 and 32 k-points, with the screening and the empty bands cut off at 100 eV, put the two edge states 3.59 eV apart. Extrapolating the mesh changes that by −0.01 eV, and extrapolating the basis by −0.10 eV. These steps are numerical, and only their sum is G₀W₀'s gap. The basis's effect was found by G₀W₀ from r²SCAN+U on a coarse mesh, with cutoffs of up to 400 eV, and carried to these states by a fit on their orbitals. The gap's numerical error is about ±0.12 eV, mostly from the basis.", "With spin–orbit coupling and the spins along c, the gap is 3.47 eV. The shifts are those of like states in self-consistent r²SCAN+U, at the edges' k-points and others near them in energy. That run has a U of 4 eV, starts from the collinear filling of the d orbitals, and tries no other."], "on_the_method": {"caveats": ["Its least direct gap is in the zone of its magnetic cell, which is larger than the crystal's primitive cell and folds its bands, so an indirect gap can appear direct.", "The gap's numerical error is about ±0.12 eV, mostly from the basis."], "uncertainty_of_the_calculation": {"band gap": "0.12 eV"}}}, "run_times": {"this_calculation": ["VASP, G₀W₀@HSE06 quasiparticle energies with ground states in r²SCAN and HSE06, 2 runs (4 atoms, 176 bands, 100 eV screening cutoff, spin-polarised): 2.9 min (16 k-points) and 12 min (32 k-points) on 16 vCPUs.", "VASP, G₀W₀@r²SCAN+U quasiparticle energies with ground states in r²SCAN and r²SCAN+U, 3 runs (4 atoms, 4 k-points, spin-polarised): from 2.1 min (672 bands, 260 eV screening cutoff) to 5.3 min (1,280 bands, 400 eV screening cutoff) on 16 vCPUs, summing to 9.8 min.", "VASP, r²SCAN+U band energies with and without spin–orbit coupling, including ground states in r²SCAN and r²SCAN+U (4 atoms, 4 k-points, spin-polarised): 1.7 min on 16 vCPUs (AMD EPYC).", "Together these used 7.0 vCPU-hours."]}}